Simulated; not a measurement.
{"formula": "Fe2O3", "space_group": "Pna2_1", "property": "surface energy and band edges", "of": {"face": "(1 2 0)", "termination": "O (out of Fe2O4), with half a plane of O at 0.40 Å, half a plane of Fe2O2 at 0.62 Å, half a plane of Fe4O4 at 1.07 Å, half a plane of Fe2O2 at 1.45 Å, half a plane of O at 1.61 Å, Fe at 1.88 Å, Fe2O3 (out of Fe2O4) at 2.24 Å and O at 2.57 Å beneath it as cut"}, "method": {"name": "r²SCAN+U (U = 2.5 eV on Fe) on a slab, with HSE06 for the band edges that are marked so", "program": "dft", "known_error": "Magnets with a gap are untested, and on ten faces of other crystals ionisation energies were on average 0.8 eV too low in r²SCAN and 0.4 eV off in HSE06, and up to 1.7 and 1.1 too low. No slab in those tests had a U."}, "notes": ["The slab was started in the crystal's magnetic order, and no other was tried at the face.", "The band edges are the crystal's own, and leave out the face's states in the gap.", "The moments are sizes, for each element's outermost atoms, however deep those lie. Each is within a sphere whose radius is about 0.4 of its atom's shortest bond, so a change in that bond at the face changes the value by that alone.", "The cut isn't flat, but goes round some atoms.", "The cut breaks 18.7 Fe–O (1.88 to 2.42 Å) bonds per nm², for the two new faces together.", "With a U, the d or f electrons at a face may have several states, and no other was sought.", "The slab is bare and stoichiometric. A learned potential (PET-OMat) chose its cut and starting positions, from which r²SCAN+U relaxed it, with its middle held. A reconstruction may have been missed.", "The remaining notes are on the crystal's structure and ground state.", "A real form can lie above another if it is made at high pressure or temperature. DFT can also misrank two forms, as r²SCAN puts rutile above anatase, and hcp Co above bcc.", "In our tests on oxides, the gap in r²SCAN with a U missed measured ones by 0.5 eV on average, and was about as often too wide as too narrow.", "r²SCAN+U can choose the wrong magnetic order, or give one to a crystal that really has none."], "caution": "Some of these results are doubtful; see the notes after them.", "values": {"surface_energy_J_per_m2": 1.25, "ionisation_energy_eV": 7.11, "electron_affinity_eV": 4.9, "ionisation_energy_hse06_eV": 7.82, "electron_affinity_hse06_eV": 4.59, "gap_at_face_eV": 1.42, "filled_surface_states_above_valence_top_eV": 0.69, "empty_surface_states_below_conduction_bottom_eV": 0.1, "tensile_surface_stress_averaged_over_directions_N_per_m": 1.1, "outer_atoms_move_out_from_slab_middle_A": {"O": -0.08}, "moment_within_spheres_of_topmost_atoms_μB": {"Fe": 3.73}, "their_moment_within_spheres_in_the_crystal_μB": {"Fe": 3.83}}, "measured": ["Measured on Fe2O3 (α, R-3c): electron affinity 4.5 eV.", "Measured on Fe2O3 (hematite (alpha, corundum type), R-3c): ionisation energy 6.6 eV (film, photoelectron spectroscopy).", "Measured on Fe2O3 (R-3c): mean surface energy 1.357 J/m².", "Measured on Fe2O3 (R-3c): mean surface energy 1.35 J/m² (300 K)."], "structure": {"cell": {"a": 5.096, "b": 8.803, "c": 9.523}, "sites": [["Fe", "4a", 0.185, 0.1493, 0], ["Fe", "4a", 0.1841, 0.4665, 0.2045], ["Fe", "4a", 0.1939, 0.8404, 0.1932], ["Fe", "4a", 0.1985, 0.1523, 0.4177], ["O", "4a", 0.0143, 0.0131, 0.5705], ["O", "4a", 0.0232, 0.6734, 0.0741], ["O", "4a", 0.0311, 0.3313, 0.0655], ["O", "4a", 0.1491, 0.8319, 0.8303], ["O", "4a", 0.1499, 0.5024, 0.8011], ["O", "4a", 0.152, 0.1616, 0.8045]], "relaxed_in": "r²SCAN+U (U = 2.5 eV on Fe)", "starting_structure": "a measured one from the Crystallography Open Database", "slab": {"atoms": 240, "thickness_A": 20.0, "surface_cell": {"a": 9.52, "b": 13.47, "gamma": 90.0}}}, "ground_state": {"method": "r²SCAN+U", "program": "dft", "energy_above_hull_meV_per_atom": 34, "magnetic_order": "ferrimagnetic"}, "notes_on_the_results": {"notes": ["Those differ slightly, which adds to the error of any difference between the runs, and can by itself fail a check.", "Relaxing forms new Fe–O bonds of 2.05 Å in place of severed ones.", "The remaining notes are on the crystal's structure and ground state.", "The crystal lies 34 meV per atom above another structure of this formula, a measured one (COD 2101167) in space group R-3c.", "A non-collinear magnetic order, of which none was calculated, is likely to be lower."]}, "run_times": {"this_property": ["The learned potential PET-OMat, first guess at the structure, which DFT may not use (40 atoms): 8 s on 4 vCPUs (Intel Xeon).", "The learned potential PET-OMat, screening and relaxations of candidate slabs, 6 runs: from 11 s (at most 96 atoms) to 6.0 min (at most 200 atoms, 10 faces) on 16 vCPUs, summing to 16 min.", "r²SCAN+U single point, 3 runs (120 atoms, spin-polarised, cell with vacuum): from 31 min (8 k-points) to 1.7 h (55 k-points) on 32 vCPUs, summing to 2.8 h.", "r²SCAN+U single point, 11 runs (spin-polarised): from 20 s (40 atoms, 32 k-points) to 7.8 min (240 atoms, 6 k-points, cell with vacuum) on 16 vCPUs (AMD EPYC), summing to 21 min.", "r²SCAN+U single point, with its SCF unconverged, 3 runs (120 atoms, spin-polarised, cell with vacuum): from 74 min (12 k-points) to 5.6 h (77 k-points) on 32 vCPUs, summing to 12 h.", "r²SCAN+U single point, out of memory, 2 runs (120 atoms, spin-polarised, cell with vacuum): 9 s (12 k-points) and 48 s (77 k-points) on 32 vCPUs.", "r²SCAN+U relaxation in a fixed cell, 4 runs (spin-polarised, cell with vacuum): from 1.8 min (80 atoms, 8 k-points, 5 steps) to 11 min (240 atoms, 4 k-points, 5 steps) on 16 vCPUs (AMD EPYC), summing to 21 min.", "r²SCAN+U single point with band energies, 2 runs (spin-polarised, cell with vacuum): 5.3 min (120 atoms, 12 k-points, bands at 18 k-points) and 24 min (240 atoms, 6 k-points, bands at 12 k-points) on 16 vCPUs (AMD EPYC).", "r²SCAN+U single point with band energies (40 atoms, 16 k-points, bands at 1 k-point, spin-polarised): 37 s on 4 vCPUs (AMD EPYC).", "HSE06 single point with band energies (40 atoms, 16 k-points, bands at 1 k-point, spin-polarised): 99 s on 32 vCPUs (AMD EPYC).", "HSE06 single point, 2 runs (spin-polarised, cell with vacuum): 6.3 min (80 atoms, 6 k-points) and 8.6 min (160 atoms, 2 k-points) on 16 vCPUs (AMD EPYC).", "Together these used 507 vCPU-hours.", "These runs were for 4 cuts of its faces together."]}}